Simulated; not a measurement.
{"what": "Modifying a surface, as before an etch: N replaced by 3 Cl, on bare β-Si₃N₄(10-10)", "coverage": "1 exchange in the cell, which is 0.8 per nm², or 1/6 for each (1×1) cell of the unreconstructed face", "series": "The coverage changes, through 1, 2, 3, 4 and 6 in the cell.", "method": "Plane-wave PAW DFT in our DFT code, with a smooth cutoff centred on 570 eV, a Γ-centred 2×2 mesh, a dipole correction, and Gaussian smearing of 0.02 eV, extrapolated to zero. Slabs and gases were relaxed in r²SCAN+rVV10. RPBE, rev-vdW-DF2 and HSE06 are single points on the r²SCAN+rVV10 structures and lattice, and of those only rev-vdW-DF2 has dispersion. The cell keeps the untreated lattice, so a modified layer can be strained. Energies have no zero-point, thermal or spin–orbit terms, and none is a barrier. Each slab's energy had a search for lower electronic states, spin-polarised ones included (a lighter one in HSE06). Each gas is the lowest of a few shapes, in each functional's own lowest spin, which needn't be the measured ground state.", "starting_surface": "H₁₂N₄₈Si₃₆, over 132.4 Å². The slab was cut from the bulk crystal, with six planes of Si. Its lowest layers are held at the bulk's places, and their cut bonds are capped with H. Its top was annealed with the learned potential PET-MAD-S 1.6, and r²SCAN+rVV10 then chose among several forms. This is the cleaved face, on which half of the threefold Si atoms have sunk towards a fourth N. It has states in the gap.", "search": "Basin hopping with short anneals, on the learned potentials PET-MAD-XS and PET-MAD-S (1.6), which have no spin, tried 4,905 structures, with the added atoms on the surface, in its bonds and beneath it. The lowest structures with other added elements were also tried here, first on a learned potential. The surface's own atoms could move, but none was added or lost beyond the exchange, which fixes only the net composition. A structure didn't count if a molecule had come off, if two like added atoms had bonded, if one lay among the held atoms, or if it stood over 6 Å above the starting top. DFT calculated 16 of them and relaxed 6, with PET-MAD-S choosing the optimiser's steps. The lowest in this cell needn't be the real surface's form, nor one that it can reach.", "known_errors": "This surface's values haven't been checked against measurements. On elemental metals, r²SCAN+rVV10 overbound 14 measured adatoms by a mean 12% of their bonds (0.41 eV), and RPBE erred by 5%. Against nine measured enthalpies of reactions among main-group gases, the bare electronic energies were off by a mean 2% (0.16 eV) in r²SCAN+rVV10, 8% in RPBE, 5% in rev-vdW-DF2 and 2% in HSE06. Against four of tungsten's fluorides, which also lack spin–orbit coupling, r²SCAN+rVV10 overbound by a mean 7% (0.9 eV). Removal energies haven't been checked against measurements, and aren't etch rates. They can jump by several eV between coverages, with how well the hole heals. Of about 1,600 whose remaining atoms another calculation also reached, a fifth were over 10% lower with the rest in its lowest known form. RPBE's removal energies can be far below the others'. In one test each on Si, TiN and HfO₂, relaxing the slabs in RPBE at its own volume raised them by 1, 5 and 19% (up to 0.65 eV), which closed under a fifth of that difference. A second search, twice as hard and from another seed, ended over 0.05 eV a cell above or below the first in 3 of 78 plain overlayers, and in 33 of 76 rebuilt layers. Those 33 differed by a median 3% of the mean reaction energy (0.04 eV), and four by over 10%. On the same structures and one k-point, VASP differed from our DFT code by a mean 0.7% in both 173 reaction energies (0.01 eV) and 100 removal energies (0.03 eV). Lower structures can still have been missed. A rebuilt layer's shift of levels depends on the structure that its search ended in, which all the methods share. In 76 such layers a second search moved it by a mean 22% (0.24 eV) in r²SCAN+rVV10, and by up to 2 eV, with a change of sign. It moved 78 plain overlayers' shifts by a mean 4%, and seven of those by 0.05 to 0.5 eV.", "lowest_structure_in_r²SCAN+rVV10": "Back bonds broken in the cell, besides those of the atoms that were exchanged: 2. Added atoms that lie beneath a neighbour: 0. New bonds among the surface's own atoms: 1 N–N.", "reaction_energies_eV (negative is downhill)": [{"reaction": "N(surface) + 3 HCl(g) → 3 Cl(surface) + NH₃(g)", "mean_from_the_starting_surface": {"r²SCAN+rVV10": -7.26, "RPBE": -7.07, "rev-vdW-DF2": -7.18, "HSE06": -7.16}, "methods_on_its_sign": "they agree"}, {"reaction": "N(surface) + 3/2 Cl₂(g) → 3 Cl(surface) + 1/2 N₂(g)", "mean_from_the_starting_surface": {"r²SCAN+rVV10": -9.15, "RPBE": -8.98, "rev-vdW-DF2": -8.92, "HSE06": -8.99}, "methods_on_its_sign": "they agree"}], "the_modified_layer": {"about": "All in r²SCAN+rVV10, as means over each group. For the surface's own atoms, two numbers are the values before and after the modification. Bonds are judged by distance. A back bond joins two of the starting surface's atoms, other than H and terminal groups, and counts as broken once it's 25% longer or another atom has gone into it. ICOHP (more negative for a stronger covalent bond, and not a bond energy) and the bond order ICOBI come from our DFT code's own, still provisional projection, and compare only between bonds of the same elements. Bader's charges are left out where their basins are in doubt. Löwdin's depend on the projection, and show only trends.", "added_atoms": [{"atoms": "3 Cl, bonded to 1 Si", "height_over_those_Å": 2.03, "Bader_charge_e": -0.78, "Löwdin_charge_e": -0.22, "Cl–Si": {"length_Å": 2.036, "ICOHP_eV": -7.89, "ICOBI": 0.9}}], "lowest_and_highest_added_atom_over_the_starting_top_Å": [2.43, 2.46], "mean_distance_to_the_nearest_like_added_atom_Å": {"Cl": 5.74}, "the_surface's_atoms": [{"atoms": "3 Si, bonded to 1 Cl of the added atoms", "rise_Å": 0.48, "Bader_charge_e": [3.12, 3.18], "change_of_Löwdin_charge_e": -0.11, "back_bonds_an_atom": {"before": 3.0, "kept": 3.0}, "kept_back_bonds": {"to": "N", "length_Å": [1.644, 1.734], "ICOHP_eV": [-9.75, -7.98], "ICOBI": [1.032, 0.791]}}], "broken_back_bonds_in_the_cell": 2}, "levels_eV": {"about": "The edges are the highest filled and lowest empty levels on the mesh, from the vacuum over the top face. The whole slab's are often states of its untreated back, so the upper half's take only levels with a third or more of their weight above about the starting slab's middle, and can jump by 1 eV or more as a level crosses that share. They are a thin slab's, which may be surface states, and aren't the bulk's ionisation energy or electron affinity.", "edges": {"r²SCAN+rVV10": {"before": {"whole_slab": [-5.14, -3.24], "upper_half": [-5.14, -3.24]}, "after": {"whole_slab": [-6.42, -3.03], "upper_half": [-6.42, -3.03]}}, "HSE06": {"before": {"whole_slab": [-5.7, -2.94], "upper_half": [-5.7, -2.94]}, "after": {"whole_slab": [-6.98, -2.65], "upper_half": [-6.98, -2.65]}}}, "rise_of_the_vacuum_level_over_the_held_atoms'_potential": {"r²SCAN+rVV10": -0.04, "RPBE": 0.0, "rev-vdW-DF2": -0.06, "HSE06": -0.05}}, "other_structures": {"others_that_r²SCAN+rVV10_relaxed_to_within_0.01_to_0.2_eV_a_cell": 1}, "structure": {"about": "Relaxed in r²SCAN+rVV10, in Cartesian Å, and without its 36 deepest atoms.", "cell": [[11.558, 0.0, 0.0], [-1.572, 11.451, 0.0], [0.0, 0.0, 26.0]], "added": ["Cl 1.19 9.08 10.84", "Cl 5.58 5.37 10.83", "Cl 10.03 1.44 10.81"], "others": ["Si 1.23 9.15 8.81", "Si 5.71 5.38 8.80", "Si 9.99 1.52 8.77", "N 6.89 9.02 8.40", "N -0.36 5.31 8.37", "N 2.13 3.13 8.36", "N 7.39 5.23 8.35", "N 0.72 10.75 8.31", "N 2.89 8.85 8.30", "N 4.67 1.04 8.24", "N 5.87 0.00 8.24", "Si 3.48 7.28 8.23", "N 9.55 3.08 8.23", "N 5.08 6.90 8.22", "Si -0.92 11.06 8.22", "N 0.04 1.15 8.20", "N 8.90 0.34 8.17", "N 0.17 7.98 8.15", "N 9.55 9.81 8.15", "N 4.68 4.16 8.15", "N 2.40 6.04 8.14", "N 6.94 2.48 7.91", "Si 8.06 3.74 7.85", "Si 7.84 10.17 7.72", "Si 2.97 4.38 7.72", "Si 0.70 6.36 7.71", "Si 10.04 8.16 7.68", "Si 5.23 2.61 7.65", "Si 7.32 0.80 7.64", "Si 10.57 4.21 7.37", "Si 8.36 6.37 7.37", "Si 6.08 8.07 7.34", "Si 1.13 2.32 7.34", "Si 3.82 10.01 7.31", "Si 3.31 0.37 7.31", "N 9.13 4.95 6.46", "N 4.88 8.96 6.40", "N 2.13 1.23 6.38", "N 7.14 7.09 6.34", "N 0.00 3.22 6.34", "N 2.64 10.74 6.32", "N 7.88 10.16 5.95", "N 2.91 4.44 5.95", "N 0.69 6.33 5.94", "N 10.05 8.22 5.93", "N 5.05 2.50 5.93", "N 7.26 0.60 5.92", "Si 6.14 1.52 5.00", "Si 6.75 11.06 5.00", "Si 3.95 3.42 5.00", "Si 8.94 9.15 5.00", "Si -0.43 7.24 5.00", "Si 1.76 5.33 5.00", "Si 2.61 10.73 4.63", "Si 4.80 8.82 4.63", "Si 2.00 1.19 4.63", "Si 6.99 6.91 4.63", "Si 9.18 5.00 4.63", "Si -0.19 3.10 4.63"]}, "beyond_DFT": {"method": "The RPA is exact exchange and the random-phase approximation's correlation on PBEsol's orbitals, in our DFT code, as single points without spin on the r²SCAN+rVV10 structures, and rSE adds renormalised single excitations. The slabs have one shifted k-point, or 2×2 where that needed a large correction, and 10 Å or more of vacuum, and the response a cutoff of 200 eV, with our DFT code's own corrections for the mesh and that cutoff. A 2×2 mesh moved three such energies by at most 2%, and six with large corrections by 1 to 22% (about 0.02 eV at most). 400 eV moved three on Si(100) by about 1%. These values haven't been checked against measurements.", "k_mesh": "1×1", "reaction": "N(surface) + 3 HCl(g) → 3 Cl(surface) + NH₃(g)", "mean_from_the_starting_surface_eV": {"RPA": -6.87, "RPA+rSE": -6.76}}, "run_times": ["r²SCAN+rVV10 relaxation of the starting surface in our DFT code, with other functionals' single points (96 atoms): 328 s on 16 vCPUs (AMD EPYC).", "r²SCAN+rVV10 relaxations of a gas in our DFT code, with other functionals' single points, 4 runs (2 to 4 atoms): 56 to 291 s each on 8 vCPUs (AMD EPYC).", "relaxations with the treatment undone, on the learned potential PET-MAD-S (1.6): 135 s on 16 vCPUs (Intel Xeon).", "HSE06 single points in our DFT code, from r²SCAN+rVV10's states, 2 runs (96 to 98 atoms): 635 to 645 s each on 32 vCPUs (Intel Xeon).", "basin hopping on the learned potentials PET-MAD-XS and PET-MAD-S (1.6), 2 runs (98 atoms): 1,084 to 1,573 s each on 16 vCPUs (AMD EPYC).", "r²SCAN+rVV10 relaxations of a coverage's candidates in our DFT code, with other functionals' single points (98 atoms): 1,662 s on 16 vCPUs (Intel Xeon).", "relaxations with a learned potential, and not DFT, 2 runs (98 atoms): 1 s each on one shared H100.", "a look for atoms to remove, on the learned potential PET-MAD-S (1.6): 3 s on 16 vCPUs (Intel Xeon).", "the RPA on PBEsol's orbitals, in our DFT code, 3 runs (2 to 98 atoms): 12 to 43 s each on one H100.", "the RPA on PBEsol's orbitals, in our DFT code (4 atoms): 11 s on one H200."]}